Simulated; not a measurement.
{"formula": "LuPt3", "space_group": "Pm-3m", "property": "relaxed structure and ground state", "method": {"name": "PBE0", "program": "dft", "in_general": "The crystal is relaxed with density functional theory in a plane-wave PAW code, using PBE0, a hybrid functional with a quarter of exact exchange, with spin. DFT starts from a learned potential's guess (PET-MAD or PET-OMat) where that lies near the starting structure, and from the starting structure too where the guess goes far. A few collinear magnetic orders are tried wherever a moment survives, and the relaxation keeps the starting symmetry unless such an order lowers it. All this is at 0 K, for perfectly ordered crystals, without zero-point energy, spin–orbit coupling, a Hubbard U or long-range dispersion forces. Here r²SCAN relaxes each crystal first and searches its magnetic orders. PBE0 then relaxes it again on a coarser k-mesh, and its energy is corrected to the usual mesh by the change that r²SCAN shows between the two. In HSE06, where we tested it, that leaves an error of about 2 meV per atom in an insulator, and up to 20 in a metal. Where both functionals give a crystal no moments and a gap of over 0.15 eV, and r²SCAN shows that the coarser mesh displaces its structure, that is corrected in the same way."}, "notes": ["PBE0 began from r²SCAN's result, and ran on a coarser k-mesh. Its energy is corrected to the usual mesh by the change that r²SCAN shows between the two, which in a metal leaves it uncertain by 5 to 20 meV per atom."], "structure": {"cell": {"a": 4.049}, "sites": [["Lu", "1a", 0, 0, 0], ["Pt", "3c", 0, 0.5, 0.5]], "relaxed_in": "PBE0", "starting_structure": "a measured one from the Crystallography Open Database", "before_relaxation": {"space_group": "Pm-3m", "cell": {"a": 4.027}, "sites": [["Lu", "1a", 0, 0, 0], ["Pt", "3c", 0, 0.5, 0.5]]}}, "values": {"volume_Å3_per_atom": 16.6, "density_g_per_cm3": 19.01, "formation_energy_eV_per_atom": -1.159, "band_gap_eV": 0.0, "magnetic_order": "ferromagnetic", "net_spin_moment_μB_per_formula_unit": 0.25, "largest_atomic_spin_moment_μB": 0.1}, "measured": ["Measured at an unlisted temperature: a = 4.027 Å (Erdmann and Keller, Journal of Solid State Chemistry 7, 40, 1973; COD 1523563). The relaxed volume is 1.6% larger."], "notes_on_the_results": {"notes": ["Relaxed LuPt₃: space group Pm-3m, 4 atoms in the primitive cell, 16.60 Å³ per atom, 19.01 g/cm³", "Neighbours: Lu has 12 Pt at 2.86 Å [cuboctahedron]. Pt has 4 Lu at 2.86 Å and 8 Pt at 2.86 Å [cuboctahedron].", "Formation energy: −1.159 eV per atom, from hcp Lu (space group P6_3/mmc, ferromagnetic in the lowest state that our search found in PBE0, unlike the real metal) and fcc Pt (space group Fm-3m, ferromagnetic in the lowest state that our search found in PBE0, unlike the real metal).", "Magnetism: ferromagnetic, with a net moment of 0.25 μB per formula unit (μ₀M = 0.044 T). The moments within atomic spheres, whose radii are about 0.4 of each atom's shortest bond and so grow with it, are Pt 0.10 μB. r²SCAN gives smaller moments or none. These came from a start with parallel high spins in PBE0, which ended 2 meV per atom below its run from r²SCAN's state, before any atom moved. Opposed spins of that size weren't tried, so they may lie lower.", "r²SCAN had relaxed the crystal to 16.63 Å³ per atom.", "Band gap (PBE0): none, so it is a metal."]}, "run_times": {"this_calculation": ["r²SCAN single point, 10 runs (4 atoms): from 3 s (500 k-points, light settings) to 14 s (3,456 k-points, spin-polarised) on 4 vCPUs, summing to 68 s.", "r²SCAN relaxation, 2 runs (4 atoms, 5 steps): 11 s (3,456 k-points) and 15 s (9×9×9 k-mesh) on 4 vCPUs.", "PBE0 single point, 3 runs (4 atoms, 500 k-points): from 33 s to 3.1 min (spin-polarised) on 16 vCPUs, summing to 5.7 min.", "PBE0 relaxation, 2 runs (4 atoms, 500 k-points, 4 steps): 70 s and 3.3 min (spin-polarised) on 16 vCPUs (AMD EPYC).", "Together these used 2.8 vCPU-hours."]}}